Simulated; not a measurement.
{"material": "amorphous Ge₁₂Sb₁₁Ga₅Te₇₂", "family": "infrared chalcogenide glasses", "design": {"base": "Te", "second": "Ge", "second_percent": 12, "third": "Sb", "third_percent": 11, "fourth": "Ga", "fourth_percent": 5}, "nominal_atomic_percent": {"Ga": 5.0, "Ge": 12.0, "Sb": 11.0, "Te": 72.0}, "method": "One cell of this glass, which learned potentials quenched from the melt and DFT then relaxed. One cell's values scatter about the glass's. The melts were cooled under a load, which was chosen to bring six trial glasses near their measured densities. So fast a quench leaves more disorder than a real glass has, and the composition may really crystallise or unmix. VASP then calculated the cells in r²SCAN+rVV10 at one k-point, without spin. A cell counts as relaxed if no force is over 0.15 eV/Å. A learned potential proposes how the ions follow a strain or a field, and directions in which it slides are pinned. That can leave one cell's modulus a fifth too high. The moduli are Voigt's averages, an upper bound. Neighbours are counted within 0.4 Å of the sum of their covalent radii but not across four-membered rings, and their means are over the atoms. The mean bond length averages each kind of bond's median. The formation energy is from the elements' crystals and molecules, whose runs had their own cutoff and k-meshes, with no correction. The electrons' responses are plain r²SCAN's. The spectrum is of independent electrons on a finer mesh, with the empty bands raised by HSE06's shift. Tauc's line is fitted where α is 100,000 to 400,000 per cm. The index is at 1550 nm, from that spectrum alone. The index leaves out the defects' absorption, below the Tauc gap or under 0.25 eV in r²SCAN. A nearly gapless cell's index can be a fifth from the others'.", "check_against_measurements": {"summary": "Against measurements on chalcogenide films and glasses, this method's mean error, and its root-mean-square error in a change, were: density 3% low and 4% (32 cases, and 1 with no value); Young's modulus 14% low and 20% (32 cases); index 7% high and 11% (18 cases); dielectric constant κ 4% high and 24% (8 cases, and 2 with no value); Tauc gap 22% low and 29% (27 cases). Over amorphous materials of all sorts, they were 1% high and 2% for 50 bond lengths, and 1% high and 13% for 53 coordination numbers. Between like materials the Tauc gap did no better than predicting no change. There were too few cases to judge dielectric constant κ. No formation energy or thermal conductivity was compared.", "properties": {"density": {"bar": "met", "least_change_taken_as_resolved": "10%"}, "Young's modulus": {"bar": "missed, with an error in a change of 20%, against a bar of 13% and 44% for predicting no change", "least_change_taken_as_resolved": "22%"}, "refractive index": {"bar": "missed, with an error in a change of 11%, against a bar of 3.5% and 22% for predicting no change", "least_change_taken_as_resolved": "13%"}, "mean bond length": {"bar": "missed, with an error in a change of 2.7% among films, against a bar of 2% and 22% for predicting no change", "least_change_taken_as_resolved": "4%"}, "mean coordination number": {"bar": "missed, with an error in a change of 13% (15% among films), against a bar of 10% and 69% for predicting no change", "least_change_taken_as_resolved": "17%"}}, "failed": {"Tauc gap, between like materials": "an error in a change of 29%, against a bar of 9% and 24% for predicting no change"}}, "atoms_in_the_cell": {"Ga": 5, "Ge": 12, "Sb": 11, "Te": 72}, "density_g_per_cm3": 5.59, "youngs_modulus_gpa": 22.944, "mean_coordination": 2.64, "mean_bond_length_angstrom": 2.802, "formation_energy_ev_per_atom": 0.012, "bulk_modulus_gpa": 16.901, "shear_modulus_gpa": 9.007, "failures": [], "structure_from_the_learned_potential": {"cubic_cell_side_angstrom": 14.921, "positions_angstrom": {"Ga": [[7.534, 12.581, 1.871], [1.882, 9.099, 0.377], [0.215, 7.714, 13.055], [5.663, 1.904, 5.855], [2.568, 14.921, 7.064]], "Ge": [[8.458, 14.63, 13.09], [13.616, 13.857, 4.472], [1.737, 1.958, 10.526], [12.081, 11.965, 11.444], [8.469, 10.582, 13.377], [7.653, 8.881, 1.93], [11.957, 6.064, 8.247], [13.149, 4.863, 4.628], [11.097, 1.678, 4.367], [0.231, 14.13, 12.1], [5.014, 9.585, 2.772], [14.255, 8.529, 9.341]], "Sb": [[0.262, 3.615, 7.706], [11.421, 2.184, 0.428], [2.676, 1.599, 14.082], [12.08, 0.987, 7.836], [10.512, 7.834, 4.84], [5.878, 9.718, 8.387], [9.544, 8.989, 9.643], [1.488, 11.06, 11.832], [7.892, 5.514, 8.366], [2.782, 0.077, 3.457], [8.633, 3.874, 12.719]], "Te": [[10.129, 12.333, 5.976], [3.867, 9.815, 13.658], [12.952, 7.315, 3.319], [2.399, 10.034, 7.246], [5.823, 2.618, 8.378], [5.241, 3.85, 1.34], [9.921, 6.083, 10.306], [1.383, 13.268, 5.287], [4.783, 6.614, 1.973], [1.432, 8.091, 4.665], [1.433, 6.562, 0.112], [0.772, 13.398, 1.514], [9.481, 2.207, 10.157], [12.75, 12.938, 6.847], [11.444, 0.733, 11.966], [3.71, 0.571, 11.556], [6.476, 7.48, 14.592], [6.796, 3.668, 4.34], [10.788, 10.632, 3.108], [14.58, 6.233, 6.68], [2.108, 13.634, 14.038], [0.607, 1.372, 2.155], [10.481, 5.243, 6.141], [8.756, 5.957, 14.729], [10.642, 3.678, 2.78], [8.746, 11.757, 8.487], [9.392, 12.696, 14.837], [5.942, 2.983, 12.082], [3.218, 11.576, 9.456], [2.983, 2.153, 5.584], [4.817, 13.705, 7.725], [8.021, 8.177, 7.213], [14.187, 11.217, 9.999], [5.22, 10.662, 5.19], [2.424, 8.361, 11.607], [8.082, 0.131, 2.742], [5.731, 6.14, 10.151], [14.581, 10.058, 14.213], [13.526, 1.752, 5.444], [6.512, 8.859, 11.023], [12.14, 6.408, 0.797], [10.547, 13.648, 10.123], [9.643, 1.552, 6.508], [0.556, 4.309, 3.037], [5.859, 13.986, 13.64], [7.168, 11.859, 11.308], [13.961, 4.174, 0.595], [7.877, 11.049, 4.092], [0.616, 0.372, 8.751], [8.392, 6.782, 3.357], [3.204, 5.609, 4.308], [5.052, 0.753, 0.843], [10.938, 14.399, 2.981], [2.313, 10.074, 2.774], [3.953, 7.636, 8.164], [8.53, 1.885, 14.78], [13.647, 11.154, 3.13], [10.893, 9.839, 12.289], [5.459, 5.578, 5.97], [10.214, 9.103, 0.821], [6.108, 14.356, 5.294], [4.15, 4.383, 13.639], [13.422, 6.904, 11.335], [12.916, 13.443, 13.477], [12.826, 3.511, 9.258], [7.29, 0.516, 9.448], [0.015, 1.918, 12.51], [5.134, 11.738, 1.144], [11.902, 8.975, 8.009], [2.141, 4.373, 9.691], [11.675, 4.156, 13.32], [14.253, 9.965, 5.514]]}}, "structure_relaxed_by_dft": {"cubic_cell_side_angstrom": 15.168, "positions_angstrom": {"Ga": [[7.671, 12.952, 1.879], [2.103, 9.297, 0.315], [0.263, 7.891, 13.4], [5.802, 1.768, 6.006], [2.516, 0.057, 7.249]], "Ge": [[8.628, 14.91, 13.362], [14.021, 14.303, 4.589], [1.539, 2.126, 10.718], [12.176, 12.193, 11.53], [8.621, 10.928, 13.806], [8.095, 9.032, 1.85], [11.704, 5.896, 8.514], [13.604, 5.115, 4.698], [11.278, 1.629, 4.508], [0.005, 14.554, 12.149], [5.169, 9.681, 2.538], [14.516, 8.421, 9.993]], "Sb": [[0.409, 3.871, 7.749], [11.49, 2.122, 0.625], [2.447, 1.894, 14.352], [12.221, 0.951, 8.009], [10.78, 7.937, 4.976], [6.072, 9.914, 8.433], [9.772, 9.0, 9.755], [1.381, 11.345, 12.167], [7.748, 5.562, 8.242], [2.884, 15.151, 3.634], [8.721, 3.844, 13.04]], "Te": [[10.549, 12.828, 5.726], [3.925, 10.021, 13.671], [13.23, 7.507, 3.391], [2.768, 10.027, 6.771], [5.795, 2.386, 8.579], [5.226, 3.733, 1.325], [9.982, 5.95, 10.49], [1.559, 13.457, 5.574], [5.057, 6.947, 1.873], [1.546, 8.132, 4.599], [1.533, 6.783, 0.162], [0.556, 13.609, 1.473], [9.471, 2.131, 10.29], [12.989, 13.394, 7.012], [11.186, 0.654, 12.116], [3.482, 0.834, 11.86], [6.655, 7.675, 14.724], [6.921, 3.665, 4.626], [11.17, 10.726, 3.14], [15.04, 6.482, 6.667], [1.869, 14.156, 14.246], [0.555, 1.127, 2.393], [10.706, 5.281, 6.184], [8.938, 6.143, 14.731], [10.693, 3.601, 2.928], [9.51, 11.59, 8.292], [9.614, 13.101, 0.037], [6.06, 2.945, 12.385], [3.348, 11.68, 9.146], [3.103, 2.09, 5.652], [4.574, 14.065, 8.435], [8.234, 8.244, 7.334], [14.292, 11.242, 10.211], [5.628, 10.522, 5.013], [2.266, 8.691, 11.643], [7.361, 0.168, 2.903], [6.008, 6.37, 10.365], [15.005, 10.401, 14.444], [13.674, 1.896, 5.686], [6.716, 9.083, 11.103], [12.375, 6.412, 0.936], [10.563, 13.73, 10.092], [9.817, 1.536, 6.651], [0.702, 4.369, 3.168], [5.864, 13.788, 13.641], [7.303, 12.222, 11.747], [14.187, 4.179, 0.729], [8.219, 11.274, 3.911], [0.509, 0.628, 8.818], [8.629, 6.969, 3.496], [3.158, 5.706, 4.116], [4.638, 0.966, 0.757], [11.378, 14.503, 3.28], [2.546, 10.222, 2.733], [4.132, 7.855, 8.256], [8.63, 1.856, 15.165], [13.968, 11.481, 3.48], [10.923, 10.161, 12.51], [5.524, 5.518, 6.23], [10.652, 9.244, 0.798], [6.166, 14.447, 5.312], [4.335, 4.457, 13.945], [13.435, 7.131, 12.022], [12.995, 13.686, 13.535], [13.226, 3.978, 9.412], [7.292, 0.387, 9.787], [14.72, 2.051, 12.387], [5.52, 11.863, 0.623], [12.334, 8.492, 8.316], [2.234, 4.482, 9.859], [11.85, 4.124, 13.842], [14.65, 10.152, 5.737]]}}, "run_times": ["melt and quench on a learned NEP in LAMMPS, and an anneal on PET-MAD-S 1.6, 6 runs (100 atoms): 866 to 1,266 s each on 4 vCPUs (AMD EPYC).", "r²SCAN+rVV10 relaxation in VASP, 6 runs (100 atoms): 661 to 2,777 s each on 16 vCPUs (AMD EPYC).", "a step, with no result, 4 runs: 60 to 6,727 s each on 16 vCPUs (AMD EPYC, Intel Xeon).", "r²SCAN+rVV10 elastic constants in VASP, 6 runs (100 atoms): 739 to 1,641 s each on 16 vCPUs (AMD EPYC, Intel Xeon).", "HSE06 levels in VASP, 4 runs (100 atoms): 243 to 459 s each on 16 vCPUs (AMD EPYC).", "r²SCAN optical spectrum in VASP, 4 runs (100 atoms): 537 to 1,107 s each on 16 vCPUs (AMD EPYC)."]}